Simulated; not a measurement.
{"material": "HfO2 with Be on 3.12% of the cation sites and compensating vacancies on 1.56% of the O sites, as a (111) film at +2% biaxial strain", "wanted": "its permittivity, stiffness and piezoelectric constants", "series": ["HfO2 with 1 X on cation sites and 1 anion vacancy, in a cell of 32 formula units, as a (111) film at +2% strain: the element X changes", "Fluorite oxides with 1 Be on cation sites and 1 anion vacancy, in a cell of 32 formula units, as a (111) film at +2% strain: the host changes", "HfO2 with 1 Be on cation sites and 1 anion vacancy, in a cell of 32 formula units, as a (111) film: the strain changes"], "method": "Plane-wave PAW DFT in our DFT code, at 0 K, in a neutral periodic cell of 32 formula units, Hf31BeO63, with a smooth cutoff centred at 570 eV (510 in HSE06). Structures were searched with the learned potential PET-MAD, and relaxed on the forces of r²SCAN+rVV10. The cations are in one fixed quasi-random arrangement. Vacancies and guest anions are on the lowest sites that a search of each stress-free phase found. The search for the tetragonal phase leans against forms in which Hf and Zr lose their eighth bond, so such a form can lie lower. The film is a bulk cell with no surfaces, whose plane is held at this strain from the same composition's stress-free polar phase (positive is tensile). It can stretch and shear out of that plane. The other phases are clamped to that plane, each in the lowest of the orientations that fit it best. One that wasn't found may last in an orientation that fits less well. Values in r²SCAN, PBEsol and LDA are each relaxed again in that functional, on its own lattice. Gaps are between the last filled and the first empty level on four k-points that include Γ, after a search for lower electronic states, and HSE06's are on the r²SCAN+rVV10 structures. Optical permittivities and Born charges are by perturbation theory, on k-points that our DFT code refines. The ions' harmonic response, the stiffness and the Berry phases are by finite differences on the k-point (¼, ¼, ¼).", "definitions": "Permittivities are relative and at fixed strain, stiffnesses are at fixed field, and piezoelectric constants are the proper ones. All are those of one domain, with no part from moving walls, hopping defects or a change of phase. Axes 1, 2 and 3 are x, y and z, which lie along or near each cell's a, b and c. In the polar phase a is the long axis, and c points along the polarisation as counted from the fluorite structure. The tetragonal phase has a cell like the fluorite's, and its fourfold axis is that of its largest shift, which is usually a. d33f is along the normal of the film, with the plane across it clamped. A mean is a third of the trace. Stiffnesses are the slopes of the stress in the strained state, and C13 is that of σ3. The effective polar frequency is that at which one vibration with all the Born charges' strength would give the ions' part of the permittivity. The shifts are means along axis 3, for a field or a strain along it, and linearity is tested only there. Coordinations are Hoppe's effective ones.", "known_errors": ["Mean errors of r²SCAN+rVV10 against measurements at room temperature, with marks that were set beforehand: monoclinic and polar fluorites' static permittivity, 17% on 4 values (mark 25%); bulk yttria-stabilised zirconia's static permittivity, 21% on 4 values (mark 20%) and 44% on 1 change with doping, which misses; doped tetragonal and cubic films' static permittivity, 41% on 6 values (mark 25%), which misses; yttria-stabilised zirconia's optical permittivity, 9% on 1 value (mark 10%).", "For HfO2 and its alloys alone, the sizes were off by these amounts: static permittivity −31 to +145% (8 values).", "For ZrO2 and its alloys alone, the sizes were off by these amounts: static permittivity −11 to +27% (6 values); optical permittivity +9% (1 value).", "Laboratories differ by up to about half on these permittivities. Stiffnesses, piezoelectric constants, strained films and uncompensated vacancies weren't checked against measurements.", "Against denser k-meshes, in one or two doped cells, the semilocal permittivities, stiffnesses and e33 moved by 0.2% at most, and the shears' e by under 2%, but the one k-point splits tetragonal HfO2's two equal principal values by up to 6%.", "In 16 polar cells VASP, along our DFT code's patterns of shifts, differed on average by 2.9% in the ions' part of ε33, 3.7% in e33 and 0.6% in C33.", "In 3 doped hafnias, the standard deviation between two or three quasi-random arrangements was 0 to 2% in the monoclinic phase's mean static permittivity, 1 to 5% in the polar one's, 18 to 39% in the tetragonal one's and 7 to 43% in e33.", "In 5 doped zirconias, the standard deviation between two or three quasi-random arrangements was 0 to 1% in the monoclinic phase's mean static permittivity, 1 to 10% in the polar one's, 2 to 7% in the tetragonal one's and 3 to 32% in e33."], "doubts": ["Some of these results are doubtful; see the notes after them."], "phases": {"polar orthorhombic (Pca2₁)": {"mean_static_permittivity": {"r²SCAN+rVV10": 23.1, "r²SCAN": 24.1, "PBEsol": 24.5, "LDA": 23.1}, "static_permittivity_normal_to_the_film": {"r²SCAN+rVV10": 22.9, "r²SCAN": 23.5, "PBEsol": 24.1, "LDA": 22.9}, "static_permittivity_11_22_33": {"r²SCAN+rVV10": [19.5, 24.8, 25.0], "r²SCAN": [19.9, 26.1, 26.2], "PBEsol": [20.7, 26.7, 26.1], "LDA": [19.8, 25.0, 24.4]}, "mean_optical_permittivity": {"r²SCAN+rVV10": 4.63, "r²SCAN": 4.6, "PBEsol": 5.02, "LDA": 5.04}, "e33_C_per_m2": {"r²SCAN+rVV10": -1.74, "r²SCAN": -1.74, "PBEsol": -1.63, "LDA": -1.71}, "e31_C_per_m2": {"r²SCAN+rVV10": -2.36, "r²SCAN": -2.9, "PBEsol": -2.3, "LDA": -1.83}, "e32_C_per_m2": {"r²SCAN+rVV10": -1.63, "r²SCAN": -1.72, "LDA": -1.52}, "e15_C_per_m2": {"r²SCAN+rVV10": -0.24, "r²SCAN": -0.35, "PBEsol": -0.25, "LDA": -0.15}, "e24_C_per_m2": {"r²SCAN+rVV10": 0.58, "r²SCAN": 0.55, "PBEsol": 0.63, "LDA": 0.66}, "d33f_pm_per_V": {"r²SCAN+rVV10": 0.0, "r²SCAN": -0.19, "PBEsol": 0.09, "LDA": 0.29}, "C11_C22_C33_GPa": {"r²SCAN+rVV10": [297, 374, 370], "r²SCAN": [255, 368, 368], "PBEsol": [286, 357, 355], "LDA": [335, 376, 370]}, "C23_C13_C12_GPa": {"r²SCAN+rVV10": [110, 79, 106], "r²SCAN": [107, 63, 90], "PBEsol": [108, 80, 103], "LDA": [116, 99, 123]}, "C44_C55_C66_GPa": {"r²SCAN+rVV10": [85, 59, 103], "r²SCAN": [83, 49, 96], "PBEsol": [78, 55, 96], "LDA": [83, 64, 106]}, "gap_eV": {"r²SCAN+rVV10": 4.49, "r²SCAN": 4.58, "PBEsol": 4.06, "LDA": 3.99, "HSE06": 5.69}, "lattice_constants_A": {"r²SCAN+rVV10": [5.28, 5.077, 5.06], "r²SCAN": [5.296, 5.089, 5.074], "PBEsol": [5.275, 5.077, 5.057], "LDA": [5.226, 5.035, 5.013]}, "what_explains_them_in_r²SCAN+rVV10": {"angles_deg": [91.5, 91.5, 91.3], "volume_per_cation_site_A3": 33.87, "density_g_per_cm3": 10.035, "by_element": {"Be": {"coordination": 3.0, "bond_A": 1.563, "bader_charge_e": 1.76, "mean_born_charge_e": 1.97, "shift_against_O_pm_per_MV_per_cm": 0.19, "shift_against_O_pm_per_percent_of_strain": -0.37}, "Hf": {"coordination": 6.5, "bond_A": 2.132, "bader_charge_e": 2.73, "mean_born_charge_e": 5.18, "shift_against_O_pm_per_MV_per_cm": 0.86, "shift_against_O_pm_per_percent_of_strain": -1.23}, "O": {"coordination": 3.2, "bond_A": 2.108, "bader_charge_e": -1.37, "mean_born_charge_e": -2.58}}, "mean_stress_in_the_plane_GPa": 5.5, "anions'_mean_polar_shift_A": 0.233, "vacancies'_and_guest_anions'_sites": [{"what": "anion vacancy", "bonded_sites": ["Be", "Hf", "Hf", "Hf"], "nearest_dopant_A": 2.2}], "effective_polar_frequency_per_cm": 287, "ions'_part_of_the_permittivity_33": {"linear": 20.3, "between fields of ±1 MV/cm": 20.4}, "with_the_ions_clamped": {"e33_C_per_m2": 0.55, "C33_GPa": 440}, "ions'_part_of_e33_C_per_m2": {"linear": -2.29, "between strains of ±0.5%": -2.3}}}, "tetragonal (P4₂/nmc)": {"orientation": "It has its fourfold axis at about 55° to the film's normal.", "mean_static_permittivity": {"r²SCAN+rVV10": 27.4, "r²SCAN": 28.4, "PBEsol": 28.8, "LDA": 27.7}, "static_permittivity_normal_to_the_film": {"r²SCAN+rVV10": 24.0, "r²SCAN": 24.3, "PBEsol": 25.0, "LDA": 23.9}, "static_permittivity's_principal_values": {"r²SCAN+rVV10": [20.1, 27.6, 34.5], "r²SCAN": [20.5, 27.6, 37.2], "PBEsol": [21.5, 28.7, 36.1], "LDA": [20.8, 28.0, 34.2]}, "mean_optical_permittivity": {"r²SCAN+rVV10": 4.64, "r²SCAN": 4.61, "PBEsol": 5.03, "LDA": 5.05}, "gap_eV": {"r²SCAN+rVV10": 4.9, "r²SCAN": 4.94, "PBEsol": 4.34, "LDA": 4.3, "HSE06": 6.09}, "lattice_constants_A": {"r²SCAN+rVV10": [5.182, 5.054, 5.107], "r²SCAN": [5.2, 5.066, 5.12], "PBEsol": [5.175, 5.053, 5.107], "LDA": [5.123, 5.013, 5.064]}, "share_of_Hf_and_Zr_with_eight_bonds_of_those_that_vacancies_allow": {"r²SCAN+rVV10": 0.37, "r²SCAN": 0.29, "PBEsol": 0.37, "LDA": 0.37}, "what_explains_them_in_r²SCAN+rVV10": {"angles_deg": [91.2, 92.1, 92.7], "volume_per_cation_site_A3": 33.38, "density_g_per_cm3": 10.184, "by_element": {"Be": {"coordination": 3.9, "bond_A": 1.654, "bader_charge_e": 1.76, "mean_born_charge_e": 2.02, "shift_against_O_pm_per_MV_per_cm": 0.63}, "Hf": {"coordination": 6.5, "bond_A": 2.13, "bader_charge_e": 2.73, "mean_born_charge_e": 5.15, "shift_against_O_pm_per_MV_per_cm": 1.11}, "O": {"coordination": 3.2, "bond_A": 2.109, "bader_charge_e": -1.37, "mean_born_charge_e": -2.57}}, "mean_stress_in_the_plane_GPa": 2.9, "anions'_mean_tetragonal_shift_along_a_b_c_A": [0.29, 0.03, 0.04], "vacancies'_and_guest_anions'_sites": [{"what": "anion vacancy", "bonded_sites": ["Be", "Hf", "Hf", "Hf"], "nearest_dopant_A": 2.0}], "effective_polar_frequency_per_cm": 257, "ions'_part_of_the_permittivity_33": {"linear": 26.8, "between fields of ±1 MV/cm": 26.9}}}, "monoclinic (P2₁/c)": {"orientation": "It has its long axis (when stress-free) at about 55° to the film's normal, its twofold axis at about 55° to the film's normal and the normal within its obtuse angle.", "mean_static_permittivity": {"r²SCAN+rVV10": 18.3, "r²SCAN": 18.8, "PBEsol": 19.3, "LDA": 18.4}, "static_permittivity_normal_to_the_film": {"r²SCAN+rVV10": 18.6, "r²SCAN": 19.0, "PBEsol": 19.5, "LDA": 18.6}, "static_permittivity's_principal_values": {"r²SCAN+rVV10": [16.3, 18.9, 19.9], "r²SCAN": [16.7, 19.3, 20.5], "PBEsol": [16.9, 20.0, 21.0], "LDA": [16.0, 19.2, 19.9]}, "mean_optical_permittivity": {"r²SCAN+rVV10": 4.64, "r²SCAN": 4.61, "PBEsol": 5.03, "LDA": 5.06}, "gap_eV": {"r²SCAN+rVV10": 4.11, "r²SCAN": 4.2, "PBEsol": 3.74, "LDA": 3.66, "HSE06": 5.31}, "lattice_constants_A": {"r²SCAN+rVV10": [5.102, 5.3, 4.923], "r²SCAN": [5.122, 5.311, 4.936], "PBEsol": [5.101, 5.302, 4.918], "LDA": [5.05, 5.263, 4.875]}, "what_explains_them_in_r²SCAN+rVV10": {"angles_deg": [90.4, 95.2, 90.7], "volume_per_cation_site_A3": 33.13, "density_g_per_cm3": 10.259, "by_element": {"Be": {"coordination": 3.0, "bond_A": 1.56, "bader_charge_e": 1.76, "mean_born_charge_e": 2.0, "shift_against_O_pm_per_MV_per_cm": 0.3}, "Hf": {"coordination": 6.6, "bond_A": 2.123, "bader_charge_e": 2.72, "mean_born_charge_e": 5.12, "shift_against_O_pm_per_MV_per_cm": 0.52}, "O": {"coordination": 3.2, "bond_A": 2.093, "bader_charge_e": -1.37, "mean_born_charge_e": -2.55}}, "mean_stress_in_the_plane_GPa": -1.5, "vacancies'_and_guest_anions'_sites": [{"what": "anion vacancy", "bonded_sites": ["Be", "Hf", "Hf"], "nearest_dopant_A": 2.0}], "effective_polar_frequency_per_cm": 336, "ions'_part_of_the_permittivity_33": {"linear": 14.1, "between fields of ±1 MV/cm": 14.1}}}}, "changes": {"from": "HfO2 with Be on 3.12% of the cation sites and compensating vacancies on 1.56% of the O sites, as a (111) film at 0% biaxial strain", "the polar phase's static permittivity normal to the film": {"r²SCAN+rVV10": 1.4, "r²SCAN": 1.2, "PBEsol": 1.0, "LDA": 1.1, "methods_agree_on_the_sign": "yes"}, "the polar phase's e33, in C/m²": {"r²SCAN+rVV10": -0.04, "PBEsol": 0.05, "LDA": 0.09, "methods_agree_on_the_sign": "no"}, "the polar phase's d33 with its plane clamped, in pm/V": {"methods_agree_on_the_sign": "yes"}, "the tetragonal phase's static permittivity normal to the film, with its fourfold axis at about 55° to the film's normal": {"r²SCAN+rVV10": -17.2, "r²SCAN": -4.0, "PBEsol": -35.0, "LDA": -22.4, "methods_agree_on_the_sign": "yes", "note": "In at least one method the other case's tetragonal cell is far from its pure phase."}}, "r²SCAN+rVV10_structure_of_the_polar_phase": {"cell_A": [[10.557, -0.114, -0.149], [-0.115, 10.152, -0.149], [-0.115, -0.114, 10.118]], "fractional_positions": {"Be": "0.9511 0.0908 0.9923", "Hf": "0.9856 0.9925 0.5026; 0.9909 0.7346 0.7325; 0.0169 0.7610 0.2454; 0.9835 0.4835 0.0065; 0.9864 0.4866 0.4966; 0.0142 0.2569 0.7500; 0.0172 0.2508 0.2464; 0.7731 0.9900 0.7575; 0.7731 0.9868 0.2439; 0.7390 0.7572 0.0017; 0.7390 0.7614 0.5004; 0.7671 0.4868 0.7569; 0.7676 0.4932 0.2489; 0.7292 0.2560 0.0022; 0.7370 0.2543 0.4988; 0.4794 0.9865 0.0008; 0.4901 0.9869 0.4991; 0.5209 0.7474 0.7426; 0.5188 0.7537 0.2501; 0.4846 0.4871 0.0055; 0.4868 0.4861 0.5002; 0.5178 0.2560 0.7467; 0.5163 0.2512 0.2490; 0.2726 0.0053 0.7407; 0.2678 0.9887 0.2521; 0.2382 0.7460 0.0102; 0.2366 0.7581 0.5069; 0.2631 0.4990 0.7562; 0.2667 0.4916 0.2556; 0.2347 0.2535 0.0030; 0.2353 0.2597 0.5012", "O": "0.8606 0.8395 0.8623; 0.8857 0.8655 0.6213; 0.8662 0.8608 0.3779; 0.8743 0.8396 0.1336; 0.9326 0.5794 0.8329; 0.8366 0.6108 0.5974; 0.9342 0.5935 0.3262; 0.8165 0.5826 0.0696; 0.8613 0.3485 0.8769; 0.8879 0.3615 0.6258; 0.8614 0.3601 0.3767; 0.8847 0.3533 0.1291; 0.9359 0.0942 0.8370; 0.8249 0.0985 0.5843; 0.9337 0.0940 0.3298; 0.8232 0.0938 0.0700; 0.6044 0.8845 0.8751; 0.6404 0.8926 0.6257; 0.6182 0.8898 0.3758; 0.6342 0.8947 0.1227; 0.6775 0.6481 0.8232; 0.5771 0.6544 0.5717; 0.6860 0.6549 0.3272; 0.5733 0.6535 0.0791; 0.6118 0.3906 0.8762; 0.6392 0.3930 0.6237; 0.6129 0.3885 0.3760; 0.6338 0.3901 0.1262; 0.6813 0.1540 0.8238; 0.5713 0.1581 0.5717; 0.6856 0.1542 0.3208; 0.5686 0.1545 0.0729; 0.3282 0.8791 0.8861; 0.3905 0.8609 0.6308; 0.3658 0.8541 0.3787; 0.3919 0.8525 0.1272; 0.4234 0.6052 0.8388; 0.3257 0.5976 0.5837; 0.4363 0.5899 0.3285; 0.3221 0.5877 0.0822; 0.3592 0.3627 0.8772; 0.3862 0.3598 0.6288; 0.3627 0.3562 0.3778; 0.3874 0.3551 0.1282; 0.4354 0.0975 0.8266; 0.3236 0.0933 0.5674; 0.4374 0.0875 0.3254; 0.3193 0.0931 0.0811; 0.1303 0.8887 0.6508; 0.1174 0.8929 0.3860; 0.1480 0.8754 0.1311; 0.1681 0.6688 0.8268; 0.0746 0.6544 0.5679; 0.1864 0.6547 0.3304; 0.0715 0.6477 0.0800; 0.1125 0.3922 0.8766; 0.1372 0.3959 0.6260; 0.1141 0.3881 0.3770; 0.1381 0.3883 0.1279; 0.1819 0.1569 0.8232; 0.0748 0.1581 0.5772; 0.1835 0.1552 0.3223; 0.0638 0.1586 0.0674"}}, "notes_on_the_results": {"doubts": ["In every method the tetragonal cell has distorted with the cell's own period, and only 29 to 37% of the Hf and Zr that could have eight bonds keep them. That can halve its permittivity."]}, "run_times": ["one phase's search with PET-MAD, and its r²SCAN+rVV10 relaxations in our DFT code, 6 runs (95 atoms): 667 to 2,602 s each on 4 vCPUs (AMD EPYC).", "one phase's r²SCAN+rVV10 relaxations in our DFT code as a clamped film, with starts and steps from PET-MAD (95 atoms): 198 s on 4 vCPUs (AMD EPYC).", "one phase's r²SCAN+rVV10 relaxations in our DFT code as a clamped film, with starts and steps from PET-MAD, 2 runs (95 atoms): 336 to 350 s each on 8 vCPUs (AMD EPYC).", "r²SCAN+rVV10 relaxations and responses to fields and strains, for 3 phases, in our DFT code (95 atoms): 6,552 s on 16 vCPUs (Intel Xeon).", "the phases relaxed again in r²SCAN, in our DFT code, with steps from PET-MAD (95 atoms): 302 s on 8 vCPUs (AMD EPYC).", "r²SCAN relaxations and responses to fields and strains, for 3 phases, in our DFT code (95 atoms): 2,299 s on 16 vCPUs (AMD EPYC).", "the phases relaxed again in PBEsol, in our DFT code, with steps from PET-MAD (95 atoms): 173 s on 8 vCPUs (Intel Xeon).", "PBEsol relaxations and responses to fields and strains, for 3 phases, in our DFT code (95 atoms): 2,239 s on 16 vCPUs (AMD EPYC).", "the phases relaxed again in LDA, in our DFT code, with steps from PET-MAD (95 atoms): 289 s on 8 vCPUs (AMD EPYC).", "LDA relaxations and responses to fields and strains, for 3 phases, in our DFT code (95 atoms): 1,722 s on 16 vCPUs (Intel Xeon 6975P-C).", "HSE06 single points in our DFT code, with a search for lower electronic states (95 atoms): 31 s on one H100."]}